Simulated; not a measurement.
{"formula": "Cs2SnBr2Cl2", "space_group": "I4/mmm", "property": "Bader charges", "method": {"name": "r²SCAN+rVV10, with Bader's analysis of the density", "program": "our DFT code", "known_error": "In our tests on over 100 crystals, our DFT code's and VASP's mean charges of an element differed by 0.01 e in the median, and by about 0.3 e at most, in perchlorates, where our DFT code's match a calculation with all the electrons."}, "notes": ["A Bader charge is not an oxidation state: in a salt it's usually smaller, and in an alloy it also counts how the atoms share the space.", "Our own script averages the atoms' charges, and gives any maximum of the density on a bond between two like atoms of a non-metal or metalloid to those atoms.", "The values leave out spin–orbit coupling.", "The remaining notes are on the crystal's structure and ground state.", "The gap of a halide in r²SCAN+rVV10 is typically 25 to 35% too narrow, by our tests.", "With spin–orbit coupling a gap in r²SCAN+rVV10 is usually too narrow, so it needn't be nearer the real one than the gap without."], "values": {"mean_charges_e": {"Cs": 0.87, "Sn": 1.27, "Br": -0.76, "Cl": -0.75}, "mean_basin_volumes_Å3": {"Cs": 40.5, "Sn": 21.1, "Br": 46.9, "Cl": 31.9}}, "structure": {"cell": {"a": 5.502, "c": 17.894}, "sites": [["Cs", "4e", 0, 0, 0.3637], ["Sn", "2a", 0, 0, 0], ["Br", "4e", 0, 0, 0.165], ["Cl", "4c", 0, 0.5, 0]], "relaxed_in": "r²SCAN+rVV10", "starting_structure": "a calculated one, made by putting other elements into a structure from the Materials Project or the Crystallography Open Database and relaxing it with the learned potential PET-OMat"}, "ground_state": {"method": "r²SCAN+rVV10", "program": "our DFT code", "energy_above_hull_meV_per_atom": 7, "magnetic_order": "none"}, "notes_on_the_results": {"notes": ["The basins leave out 4% of the cell, where the density is under 0.001 electrons per bohr³."]}, "run_times": {"this_property": ["Our DFT code, r²SCAN+rVV10 single point with Bader charges (7 atoms, 147 k-points): 7 s on 4 vCPUs (AMD EPYC)."]}}